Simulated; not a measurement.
{"formula": "CsCo2PdBr8", "space_group": "R-3", "property": "refractive index and optical absorption", "method": {"name": "r²SCAN+U+rVV10 by independent particles, moved to HSE06's gap, without excitons, local fields, phonons or spin–orbit coupling", "program": "dft", "known_error": "We have no test on magnets, and in our tests on 54 other crystals with direct gaps over 1.2 eV, it missed the refractive index measured below the gap by 3% on average."}, "notes": ["HSE06 can hold up moments and open a false gap in a compound that is really a metal, as many with one d electron or a mixed valence are.", "The onsets share the error of HSE06's gap. In our tests on 44 magnetic insulators of 3d metals, HSE06 missed the measured gap, mostly an edge of absorption, by 0.7 eV on average, and was usually too wide.", "Coordinates of k are in the reciprocal axes of the conventional cell.", "The remaining notes are on the crystal's structure and ground state.", "r²SCAN+U+rVV10 can choose the wrong magnetic order, or give one to a crystal that really has none."], "caution": "Some of these results are doubtful; see the notes after them.", "values": {"refractive_index_at_long_wavelengths": 2.34, "electronic_permittivity": 5.49, "refractive_index_at_589_nm": 2.44, "refractive_index_at_589_nm_by_polarisation": {"across c": 2.54, "along c": 2.22}, "birefringence_at_long_wavelengths": 0.147, "birefringence_at_589_nm": 0.401, "abbe_number": null, "onset_of_direct_absorption_at_1_per_μm_eV": 1.18, "onset_above_band_gap_eV": 0.17, "onset_of_direct_absorption_at_10_per_μm_eV": 1.79, "direct_absorption_at_589_nm_per_μm": 16, "efficiency_of_an_ideal_solar_cell_0.5_μm_thick_by_direct_absorption_percent": 25.6}, "structure": {"cell": {"a": 6.537, "c": 28.587}, "sites": [["Cs", "3a", 0, 0, 0], ["Co", "6c", 0, 0, 0.2418], ["Pd", "3b", 0, 0, 0.5], ["Br", "6c", 0, 0, 0.3239], ["Br", "18f", -0.0234, 0.307, 0.4476]], "relaxed_in": "r²SCAN+U+rVV10 (U = 2.3 eV on Co)", "starting_structure": "a calculated one from the Alexandria database"}, "ground_state": {"method": "r²SCAN+U+rVV10", "program": "dft", "energy_above_hull_meV_per_atom": 84, "magnetic_order": "ferrimagnetic"}, "notes_on_the_results": {"notes": ["Every transition is moved up by 0.73 eV, which makes the least direct gap 1.16 eV, as in HSE06. The band gap in HSE06 is 1.01 eV, and without phonons nothing is absorbed between the two.", "The transition across r²SCAN+U+rVV10's least direct gap, at a point near k = (0.33, −0.19, 1.1), is weak: its Kane energy 2|p|²/m is 0.02 eV, as a mean over polarisations (0.01 across c and 0.03 along c). No transition at that point up to 3.0 eV higher has a mean Kane energy of 1 eV.", "The polarisations' onsets lie close together: their spread, from where one reaches 1 per μm to where all do, is 0.07 eV.", "Up to 8 eV, the mean ε₂, smoothed by 0.1 eV, has peaks of 3.7 at 2.1 eV, 3.8 at 2.7 eV and 2.2 at 4.6 eV.", "Light of 589 nm lies above the direct gap, so the index there is the real part of a complex one, which we haven't tested and which can change fast with the wavelength. The mean index doesn't rise from 656 nm to 486, where it is 2.52 and 2.41, so it has no Abbe number.", "Sunlight (AM1.5G) offers 47.5 mA/cm² above the band gap of 1.01 eV, of which a film 500 nm thick on a mirror, with no reflection at its front, absorbs 38.8 by direct transitions. With only the radiative loss of a perfect absorber with that gap, a film's efficiency would be 25.6%. That is as uncertain as the absorption near the edge.", "The shift exceeds the gap that it corrects, so the strength of the absorption near the edge is uncertain. Where that absorption is strong, the index is uncertain too, even at long wavelengths. In a magnet one shift for all transitions is crude, and those within an ion's own shell, which colour many such crystals, are missing. Its magnetic order, with its orbitals, has less symmetry than the given structure, and so adds to any difference between polarisations. Domains, or warmth, would average that part out.", "The order of its spins splits polarisations that the given structure makes alike, so the spread of the onsets is unsure, and the birefringence may owe something to that order.", "The remaining notes are on the crystal's structure and ground state.", "A distortion to a lower symmetry strains the crystal by up to 3.0% and shifts atoms by up to 0.07 Å, which is averaged out in the structure that is given.", "The crystal has moments on Pd, which has no U, and in our tests on such compounds so narrow a gap in r²SCAN+U+rVV10 was typically a seventh of HSE06's."]}, "run_times": {"this_property": ["HSE06 single point with band energies (12 atoms, 24 k-points, bands at 6 k-points, spin-polarised): 80 s on 16 vCPUs (Intel Xeon).", "r²SCAN+U+rVV10 single point with independent-particle optics (12 atoms, 120 k-points, 60-point k-mesh for the optics, 139 bands, k·p interpolation between the k-points, spin-polarised): 89 s on 16 vCPUs (Intel Xeon).", "r²SCAN+U+rVV10 single point with independent-particle optics (12 atoms, 120 k-points, 1 k-point for the optics, 31 empty bands, spin-polarised): 93 s on 16 vCPUs (AMD EPYC).", "Together these used 70 vCPU-minutes."]}}